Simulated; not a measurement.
{"material": "Nb(110) on Ta-ended TaN(0001) (tungsten carbide structure)", "family": "metal films on ceramics with which they would react", "design": {"metal": "Nb(110)", "substrate": "theta-TaN(0001):Ta"}, "interface": "Nb(110) on Ta-ended TaN(0001) (tungsten carbide structure)", "metal_structure": "bcc", "model": "A clean film on a clean face, at 0 K. It is strained to a common cell with at least six of its atoms to a layer, and never to a smaller one or a multiple of that, even where the two lattices match, so it usually meets the face at many different sites. The work of adhesion is the work to part them, or twice the metal's surface energy if that is less. The contact angle follows from it by the Young–Dupré equation.", "method": "r²SCAN+rVV10 with PAW at 450 eV, in the DFT code. The learned potential PET-MAD searched for the face's reconstruction and the film's placing, and DFT relaxed the lowest that it found, with the ceramic's lower half held and the film's outer layers rigid. There is no dipole correction. Each material's crystal and surface energy, and an insulator's band edges, were calculated once beforehand, and aren't among this design's timed runs.", "check_against_measurements": {"summary": "This method failed its check. On 45 pairs that would react, changes in the work of adhesion were 1.3 J/m² from those of liquid drops, mostly read at second hand, where 0.45 was allowed and predicting none gives 0.94. Under half of the large changes had the right sign. The drops' works were divided by 0.78, for temperature. A real drop lies on the products of its reaction, while this film lies on the unreacted crystal. The angle was not scored, and the height and any barrier are unchecked.", "properties": {}}, "warnings": ["This face's ending names its highest atoms, or an ionic crystal's highest cation, which needn't make up its whole outer plane."], "work_of_adhesion_J_per_m2": 4.96, "work_to_part_J_per_m2": 5.28, "work_to_part_before_sides_relax_J_per_m2": 5.52, "work_to_part_by_PET_MAD_J_per_m2": 5.54, "given_back_as_sides_relax_J_per_m2": {"film": 0.21, "ceramic": 0.04}, "contact_angle_degrees": 0, "metal_surface_energy_J_per_m2": 2.48, "ceramic_surface_energy_mean_of_both_faces_J_per_m2": 4.51, "first_layer_above_highest_ceramic_atom_angstrom": 2.47, "first_layer_to_nearest_ceramic_atom": {"Nb–Ta": {"least_angstrom": 2.67, "mean_angstrom": 2.8, "film_atoms": 13, "film_atoms_near_the_least": 13, "near_means_within_angstrom": 0.35}, "Nb–N": {"least_angstrom": 3.97, "mean_angstrom": 4.07, "film_atoms": 13, "film_atoms_near_the_least": 13, "near_means_within_angstrom": 0.35}}, "in_the_top_angstrom_of_a_cell_of_the_bare_face": "1 Ta", "area_angstrom2": 96.6, "film_principal_strains": [0.0092, -0.0408], "angle_as_laid_between_film_shortest_in_plane_bond_and_face_shortest_repeat_degrees": 11.7, "k_mesh": [4, 2, 1], "crystals": ["TaN is indexed in P-6m2, with a = 2.930 Å, c = 2.880 Å, as DFT relaxed it. It started from the Crystallography Open Database's entry 1538016, which PET-MAD relaxed first."], "structure_relaxed_by_PET_MAD": {"cell_angstrom": [[7.325, -2.537, 0.0], [1.465, 12.686, 0.0], [0.0, 0.0, 27.588]], "elements": ["Ta", "Ta", "Ta", "Ta", "Ta", "Ta", "Ta", "Ta", "Ta", "Ta", "Ta", "Ta", "Ta", "N", "N", "N", "N", "N", "N", "N", "N", "N", "N", "N", "N", "N", "Ta", "Ta", "Ta", "Ta", "Ta", "Ta", "Ta", "Ta", "Ta", "Ta", "Ta", "Ta", "Ta", "N", "N", "N", "N", "N", "N", "N", "N", "N", "N", "N", "N", "N", "Ta", "Ta", "Ta", "Ta", "Ta", "Ta", "Ta", "Ta", "Ta", "Ta", "Ta", "Ta", "Ta", "N", "N", "N", "N", "N", "N", "N", "N", "N", "N", "N", "N", "N", "Nb", "Nb", "Nb", "Nb", "Nb", "Nb", "Nb", "Nb", "Nb", "Nb", "Nb", "Nb", "Nb", "Nb", "Nb", "Nb", "Nb", "Nb", "Nb", "Nb", "Nb", "Nb", "Nb", "Nb", "Nb", "Nb", "Nb", "Nb", "Nb", "Nb", "Nb", "Nb", "Nb", "Nb", "Nb", "Nb", "Nb", "Nb", "Nb", "Nb", "Nb", "Nb", "Nb", "Nb", "Nb", "Nb", "Nb", "Nb", "Nb", "Nb", "Nb", "Nb"], "positions_angstrom": [[2.961, 10.105, 12.363], [5.947, 10.141, 12.417], [1.432, 7.568, 12.409], [4.436, 7.64, 12.403], [7.411, 7.602, 12.396], [2.894, 5.108, 12.36], [5.771, 5.077, 12.398], [1.463, 2.593, 12.39], [4.32, 2.508, 12.396], [7.265, 2.559, 12.419], [0.07, 0.04, 12.401], [2.924, -0.052, 12.389], [5.87, 0.015, 12.421], [7.307, 5.915, 10.94], [2.927, 8.443, 10.932], [5.824, 3.384, 10.939], [1.432, 5.921, 10.922], [4.381, 5.936, 10.922], [7.31, 0.851, 10.932], [2.919, 3.401, 10.915], [5.882, -1.696, 10.936], [1.486, 0.862, 10.929], [4.389, 0.833, 10.934], [5.89, 8.45, 10.938], [1.496, 10.998, 10.933], [4.42, 10.972, 10.932], [2.938, 10.146, 9.49], [5.87, 10.145, 9.5], [1.459, 7.613, 9.5], [4.397, 7.614, 9.498], [7.33, 7.61, 9.5], [2.922, 5.08, 9.486], [5.854, 5.077, 9.499], [1.462, 2.541, 9.492], [4.389, 2.538, 9.495], [7.313, 2.539, 9.499], [0.008, 0.0, 9.496], [2.936, -0.002, 9.495], [5.86, -0.002, 9.5], [7.325, 5.92, 8.089], [2.93, 8.458, 8.089], [5.86, 3.383, 8.089], [1.465, 5.92, 8.089], [4.395, 5.92, 8.089], [7.325, 0.846, 8.089], [2.93, 3.383, 8.089], [5.86, -1.692, 8.089], [1.465, 0.846, 8.089], [4.395, 0.846, 8.089], [5.86, 8.458, 8.089], [1.465, 10.995, 8.089], [4.395, 10.995, 8.089], [2.93, 10.149, 6.539], [5.86, 10.149, 6.539], [1.465, 7.612, 6.539], [4.395, 7.612, 6.539], [7.325, 7.612, 6.539], [2.93, 5.074, 6.539], [5.86, 5.074, 6.539], [1.465, 2.537, 6.539], [4.395, 2.537, 6.539], [7.325, 2.537, 6.539], [0.0, -0.0, 6.539], [2.93, -0.0, 6.539], [5.86, -0.0, 6.539], [7.326, 5.921, 5.5], [2.931, 8.458, 5.5], [5.861, 3.384, 5.5], [1.466, 5.921, 5.5], [4.396, 5.921, 5.5], [7.326, 0.846, 5.5], [2.931, 3.384, 5.5], [5.861, -1.691, 5.5], [1.466, 0.846, 5.5], [4.396, 0.846, 5.5], [5.861, 8.458, 5.5], [1.466, 10.995, 5.5], [4.396, 10.995, 5.5], [12.087, 14.026, 14.875], [10.997, 11.45, 14.869], [9.898, 8.873, 14.878], [9.245, 6.128, 14.887], [9.994, 15.793, 14.893], [8.874, 13.092, 14.906], [7.692, 10.468, 14.921], [6.674, 7.794, 14.982], [7.978, 17.684, 14.985], [6.976, 14.989, 14.915], [13.119, 9.815, 14.903], [11.985, 7.124, 14.888], [12.735, 16.768, 14.895], [13.481, 14.655, 17.358], [12.554, 11.963, 17.344], [11.59, 9.268, 17.329], [10.668, 6.524, 17.31], [11.325, 16.395, 17.308], [10.405, 13.648, 17.334], [9.442, 10.952, 17.348], [8.513, 8.262, 17.356], [9.159, 18.183, 17.352], [8.29, 15.425, 17.352], [7.335, 12.726, 17.344], [6.376, 10.031, 17.349], [5.508, 7.277, 17.358], [11.898, 14.196, 19.758], [10.996, 11.463, 19.758], [10.095, 8.731, 19.758], [9.193, 5.998, 19.758], [9.757, 15.952, 19.758], [8.855, 13.22, 19.758], [7.954, 10.487, 19.758], [7.052, 7.755, 19.758], [7.616, 17.709, 19.758], [6.714, 14.976, 19.758], [13.137, 9.707, 19.758], [12.236, 6.974, 19.758], [12.799, 16.928, 19.758], [13.419, 14.684, 22.088], [12.518, 11.951, 22.088], [11.616, 9.219, 22.088], [10.715, 6.486, 22.088], [11.278, 16.44, 22.088], [10.377, 13.708, 22.088], [9.475, 10.975, 22.088], [8.574, 8.243, 22.088], [9.137, 18.197, 22.088], [8.236, 15.464, 22.088], [7.334, 12.732, 22.088], [6.433, 9.999, 22.088], [5.531, 7.267, 22.088]]}, "structure_relaxed_by_DFT": {"cell_angstrom": [[7.325, -2.537, 0.0], [1.465, 12.686, 0.0], [0.0, 0.0, 27.588]], "elements": ["Ta", "Ta", "Ta", "Ta", "Ta", "Ta", "Ta", "Ta", "Ta", "Ta", "Ta", "Ta", "Ta", "N", "N", "N", "N", "N", "N", "N", "N", "N", "N", "N", "N", "N", "Ta", "Ta", "Ta", "Ta", "Ta", "Ta", "Ta", "Ta", "Ta", "Ta", "Ta", "Ta", "Ta", "N", "N", "N", "N", "N", "N", "N", "N", "N", "N", "N", "N", "N", "Ta", "Ta", "Ta", "Ta", "Ta", "Ta", "Ta", "Ta", "Ta", "Ta", "Ta", "Ta", "Ta", "N", "N", "N", "N", "N", "N", "N", "N", "N", "N", "N", "N", "N", "Nb", "Nb", "Nb", "Nb", "Nb", "Nb", "Nb", "Nb", "Nb", "Nb", "Nb", "Nb", "Nb", "Nb", "Nb", "Nb", "Nb", "Nb", "Nb", "Nb", "Nb", "Nb", "Nb", "Nb", "Nb", "Nb", "Nb", "Nb", "Nb", "Nb", "Nb", "Nb", "Nb", "Nb", "Nb", "Nb", "Nb", "Nb", "Nb", "Nb", "Nb", "Nb", "Nb", "Nb", "Nb", "Nb", "Nb", "Nb", "Nb", "Nb", "Nb", "Nb"], "positions_angstrom": [[2.953, 10.113, 12.343], [5.936, 10.144, 12.392], [1.443, 7.573, 12.375], [4.427, 7.64, 12.367], [7.403, 7.602, 12.364], [2.893, 5.097, 12.328], [5.774, 5.073, 12.363], [1.464, 2.583, 12.354], [4.328, 2.507, 12.374], [7.278, 2.557, 12.382], [0.063, 0.031, 12.373], [2.922, -0.046, 12.366], [5.876, 0.014, 12.396], [7.31, 5.912, 10.93], [2.932, 8.447, 10.92], [5.827, 3.382, 10.92], [1.442, 5.92, 10.904], [4.377, 5.935, 10.902], [7.313, 0.855, 10.917], [2.92, 3.4, 10.898], [5.881, -1.688, 10.928], [1.484, 0.86, 10.91], [4.385, 0.834, 10.922], [5.89, 8.458, 10.928], [1.498, 11.0, 10.916], [4.414, 10.978, 10.92], [2.938, 10.146, 9.484], [5.87, 10.147, 9.495], [1.46, 7.613, 9.49], [4.399, 7.614, 9.489], [7.331, 7.611, 9.493], [2.924, 5.079, 9.477], [5.855, 5.075, 9.49], [1.46, 2.543, 9.483], [4.387, 2.537, 9.489], [7.314, 2.541, 9.491], [0.006, 0.004, 9.49], [2.933, -0.002, 9.489], [5.859, 0.002, 9.495], [7.325, 5.92, 8.089], [2.93, 8.458, 8.089], [5.86, 3.383, 8.089], [1.465, 5.92, 8.089], [4.395, 5.92, 8.089], [7.325, 0.846, 8.089], [2.93, 3.383, 8.089], [5.86, -1.692, 8.089], [1.465, 0.846, 8.089], [4.395, 0.846, 8.089], [5.86, 8.458, 8.089], [1.465, 10.995, 8.089], [4.395, 10.995, 8.089], [2.93, 10.149, 6.539], [5.86, 10.149, 6.539], [1.465, 7.612, 6.539], [4.395, 7.612, 6.539], [7.325, 7.612, 6.539], [2.93, 5.074, 6.539], [5.86, 5.074, 6.539], [1.465, 2.537, 6.539], [4.395, 2.537, 6.539], [7.325, 2.537, 6.539], [0.0, -0.0, 6.539], [2.93, -0.0, 6.539], [5.86, -0.0, 6.539], [7.326, 5.921, 5.5], [2.931, 8.458, 5.5], [5.861, 3.384, 5.5], [1.466, 5.921, 5.5], [4.396, 5.921, 5.5], [7.326, 0.846, 5.5], [2.931, 3.384, 5.5], [5.861, -1.691, 5.5], [1.466, 0.846, 5.5], [4.396, 0.846, 5.5], [5.861, 8.458, 5.5], [1.466, 10.995, 5.5], [4.396, 10.995, 5.5], [12.114, 14.036, 14.832], [11.027, 11.466, 14.81], [9.905, 8.89, 14.83], [9.204, 6.139, 14.848], [10.006, 15.879, 14.859], [8.881, 13.132, 14.866], [7.661, 10.489, 14.889], [6.711, 7.805, 14.946], [7.922, 17.693, 14.946], [7.007, 14.975, 14.878], [13.13, 9.793, 14.869], [11.97, 7.068, 14.845], [12.765, 16.76, 14.858], [13.479, 14.663, 17.315], [12.562, 11.98, 17.295], [11.584, 9.29, 17.274], [10.666, 6.537, 17.262], [11.327, 16.386, 17.263], [10.413, 13.629, 17.276], [9.431, 10.932, 17.292], [8.509, 8.249, 17.301], [9.164, 18.186, 17.282], [8.311, 15.443, 17.287], [7.338, 12.729, 17.284], [6.357, 10.013, 17.286], [5.49, 7.277, 17.287], [11.896, 14.188, 19.636], [10.995, 11.456, 19.636], [10.093, 8.724, 19.636], [9.192, 5.991, 19.636], [9.755, 15.945, 19.636], [8.854, 13.213, 19.636], [7.952, 10.48, 19.636], [7.051, 7.748, 19.636], [7.614, 17.702, 19.636], [6.713, 14.969, 19.636], [13.136, 9.699, 19.636], [12.234, 6.967, 19.636], [12.798, 16.921, 19.636], [13.418, 14.676, 21.967], [12.516, 11.944, 21.967], [11.615, 9.212, 21.967], [10.713, 6.479, 21.967], [11.276, 16.433, 21.967], [10.375, 13.701, 21.967], [9.474, 10.968, 21.967], [8.572, 8.236, 21.967], [9.136, 18.19, 21.967], [8.234, 15.457, 21.967], [7.332, 12.725, 21.967], [6.431, 9.992, 21.967], [5.53, 7.26, 21.967]]}, "work_of_adhesion_is_capped": "The calculated work to part is larger than the metal's own work of cohesion, so the work of adhesion is the latter. The work to part is the interface's, and a margin of under about 0.1 J/m² doesn't settle which would break first.", "notes_on_the_results": {"warnings": ["By PET-MAD's energies of known phases, these two would react, by 0.15 eV an atom. This is their contact before any new phase has grown."]}, "run_times": ["search of a film's placings with PET-MAD (130 atoms): 101 s on 16 vCPUs (AMD EPYC).", "r²SCAN+rVV10 relaxation of a slab, 5 runs (52 to 130 atoms): 38 to 1,379 s each on 16 vCPUs (AMD EPYC, Intel Xeon)."]}